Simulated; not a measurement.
{"formula": "ScRh", "space_group": "Pm-3m", "property": "relaxed structure and ground state", "method": {"name": "r²SCAN", "program": "ABINIT 10.8.3", "in_general": "The crystal is relaxed with density functional theory in ABINIT, a plane-wave PAW code, using r²SCAN, a meta-GGA functional, with spin. DFT starts from a learned potential's guess (PET-MAD or PET-OMat) where that lies near the starting structure, and from the starting structure too where the guess goes far. A few collinear magnetic orders are tried wherever a moment survives, and the relaxation keeps the starting symmetry unless such an order lowers it. All this is at 0 K, for perfectly ordered crystals, without zero-point energy, spin–orbit coupling, a Hubbard U or long-range dispersion forces. ABINIT's PAW files are the JTH set, which was made with PBE."}, "structure": {"cell": {"a": 3.213}, "sites": [["Sc", "1a", 0, 0, 0], ["Rh", "1b", 0.5, 0.5, 0.5]], "relaxed_in": "r²SCAN", "starting_structure": "a measured one from the Crystallography Open Database", "before_relaxation": {"space_group": "Pm-3m", "cell": {"a": 3.204}, "sites": [["Sc", "1a", 0, 0, 0], ["Rh", "1b", 0.5, 0.5, 0.5]]}}, "values": {"volume_Å3_per_atom": 16.58, "density_g_per_cm3": 7.4, "formation_energy_eV_per_atom": -1.078, "band_gap_eV": 0.0, "magnetic_order": "none"}, "measured": ["Measured at an unlisted temperature: a = 3.204 Å (Dwight et al., Acta Crystallographica 18, 835, 1965; COD 2310892). The relaxed volume is 0.8% larger."], "notes_on_the_results": {"notes": ["Relaxed ScRh: space group Pm-3m, 2 atoms in the primitive cell, 16.58 Å³ per atom, 7.40 g/cm³", "Neighbours: Sc has 8 Rh at 2.78 Å and 6 Sc at 3.21 Å. Rh has 8 Sc at 2.78 Å and 6 Rh at 3.21 Å.", "Formation energy: −1.078 eV per atom, from hcp Sc (space group P6_3/mmc, ferromagnetic in r²SCAN, unlike the real metal; the moments lower it by about 40 meV per atom) and fcc Rh (space group Fm-3m).", "Magnetism: no moments. No lower state came from starting with parallel spins.", "Band gap (r²SCAN): none, so it is a metal. Its electrons could fill whole bands, but these overlap the next by at least 1.16 eV. The density of states at the Fermi level, averaged over about 0.1 eV, is 0.27 per eV per atom."]}, "run_times": {"this_calculation": ["ABINIT, r²SCAN single point, 3 runs (2 atoms, light settings): from 24 s (1,372 k-points) to 49 s (1,372 k-points, spin-polarised) on 16 vCPUs, summing to 1.9 min.", "The learned potential PET-OMat, finite-difference Hessian to precondition DFT's relaxation, 2 runs (2 atoms): 9 to 10 s each on 4 vCPUs (AMD EPYC).", "ABINIT, r²SCAN relaxation, 2 runs (2 atoms, 2 steps): 41 s (1,372 k-points) and 56 s (3,456 k-points) on 16 vCPUs (AMD EPYC).", "ABINIT, r²SCAN single point with band energies (2 atoms, 1,372 k-points, bands at 140 k-points): 46 s on 16 vCPUs (Intel Xeon).", "Together these used 71 vCPU-minutes."]}}